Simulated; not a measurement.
{"formula": "Ti6ZnIn", "space_group": "P4/mmm", "property": "plasma frequency and Fermi velocity", "method": {"name": "r²SCAN", "program": "The DFT code and BoltzTraP2 26.3.1", "known_error": "In our tests on 28 metals, its plasma frequencies missed the measured ones by 13% in the median and were mostly too high, most of all in the magnets Fe and FeSn, at 1.7 and 2.6 times the measured."}, "notes": ["BoltzTraP2 interpolated the bands from 354 irreducible k-points. The sums over the Fermi surface are at 300 K, without spin–orbit coupling. The plasma frequency is Drude's, unscreened. All electrons are taken to have one mean free path λ, which isn't calculated. Correlations that make electrons heavier are left out.", "These are the figures of the magnetic order that is given, and can change much with that order.", "The remaining notes are on the crystal's structure and ground state.", "r²SCAN can give a metal moments that are too large, or that the real one lacks, and can choose the wrong order."], "caution": "The crystal's structure or ground state is in some doubt; see the notes after the results.", "values": {"plasma_frequency_eV": 2.47, "rms_fermi_velocity_1e5_m_per_s": 2.16, "resistivity_times_mean_free_path_1e-16_ohm_m2": 18.6, "lowest_plasma_frequency_eV": 2.41, "highest_plasma_frequency_eV": 2.58, "resistivity_times_mean_free_path_along_best_axis_1e-16_ohm_m2": 16.4, "resistivity_times_mean_free_path_along_worst_axis_1e-16_ohm_m2": 20.0}, "structure": {"cell": {"a": 4.115, "c": 8.097}, "sites": [["Ti", "1a", 0, 0, 0], ["Ti", "1b", 0, 0, 0.5], ["Ti", "4i", 0, 0.5, 0.2405], ["Zn", "1c", 0.5, 0.5, 0], ["In", "1d", 0.5, 0.5, 0.5]], "relaxed_in": "r²SCAN", "starting_structure": "a calculated one from the Alexandria database"}, "ground_state": {"method": "r²SCAN", "program": "dft", "energy_above_hull_meV_per_atom": 24, "magnetic_order": "antiferromagnetic", "kind_of_order_is_decided_in_this_method": false}, "notes_on_the_results": {"notes": ["The plasma frequency is 2.41 eV in the ab plane and 2.58 along c, with a root mean square of 2.47. On their own k-mesh, these sums have 0.86 states per eV and atom at the Fermi level.", "The resistivity times λ is 20.0 × 10⁻¹⁶ Ω m² in the ab plane and 16.4 along c, with a harmonic mean of 18.6.", "The remaining notes are on the crystal's structure and ground state.", "The magnetic order is undecided, since the lowest states are too close to rank with confidence.", "Against the structure on which the magnetic orders were first compared, the lowest one's relaxation strains the crystal by up to 1.9%."]}, "run_times": {"this_property": ["r²SCAN single point with band energies, 5 runs (8 atoms, 648 k-points, spin-polarised): from 24 s (bands at 65 k-points) to 67 s (bands at 320 k-points) on 16 vCPUs (Intel Xeon), summing to 3.2 min.", "BoltzTraP2, band interpolation and Boltzmann transport, 3 runs (8 atoms, 14 bands): from 4 s (65 irreducible k-points) to 5 s (354 irreducible k-points) on 4 vCPUs (AMD EPYC), summing to 14 s.", "Together these used 53 vCPU-minutes."]}}